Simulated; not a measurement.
{"film": "amorphous In–Zn oxide (In:Zn = 5:1)", "defect": "one added H", "method": "Plane-wave PAW DFT in VASP 6.6.1, with the potentials In_d, Ga_d_GW, Zn, O and H, at 450 eV, in a periodic amorphous cell of about 72 metal atoms, made self-consistent at the one k-point (¼, ¼, ¼). Each run begins with a rough one in PBEsol, which in a charged cell gives a BRMIX warning, as it starts from neutral atoms. Every run is a single point at a structure that r²SCAN relaxed in our DFT code, in a cell that a learned potential had quenched. A defect's structure is a minimum from a search about one site. It needn't be the lowest there, nor its charge the stable one. The cell has one defect for about 100 O, and a uniform background cancels any charge. Its O are matched to the perfect film's by the least movement, which also names any vacant site, and a distance from the defect is from the nearest of that site and its H. r²SCAN and LAK are meta-GGAs, and HSE06 is a screened hybrid. A quadrupole coupling, as NMR sees it, is C_Q = eQV_zz/h, where V_zz is the largest principal value in size of the electric field gradient at the nucleus, with the atoms at rest and no spin. η is that tensor's asymmetry, from 0 to 1, and near 1 the sign of C_Q means little. Q is 2.85783 for ²H, −25.58 for ¹⁷O, 772 for ¹¹⁵In, 107 for ⁷¹Ga and 122 for ⁶⁷Zn, in mb (Pyykkö, Mol. Phys. 116, 1328, 2018), the last good to 8%. The cores are frozen, so their polarisation is left out. The atoms described are any H, any hydroxyl's O, the nearest metal to any H on metal and, where electrons are trapped, the nearby metal or pair of metals whose spheres gain most s electrons in r²SCAN. Beside an H, those must also match the metals that hold the electrons in our DFT code. If that leaves no O or no metal, the most changed one is added, which is that within 4 Å whose 1s level the defect moves most, up or down. In, Ga and Zn count as bonded to O within 2.65, 2.35 and 2.5 Å, and to H within 2.45, 2.2 and 2.25, and H to O within 1.3.", "film's_making": "The film is modelled by 7 cubic, periodic and stoichiometric cells of 174 atoms, with no surface and no hydrogen of their own. A learned potential cooled each from a melt, at 30 K/ps from 1,900 to 700 K, at no pressure. Most compositions were cooled more slowly, but those like this one then tend to crystallise. 1 more of this film's cells was dropped for beginning to crystallise. r²SCAN relaxed the cells to zero pressure, though a cube keeps a shear stress of about 1 GPa, and aged them: it put a vacancy (neutral, and +2) or a proton at each O, or a hydride beside each metal atom, relaxed, undid that and relaxed again, and kept any form that was over 0.04 eV lower with no O–O or metal–metal bond. A wider search can still find lower ones. A sputtered or ALD film isn't made so, and its structure may differ.", "known_errors": "Against PySCF's r²SCAN with all electrons in 11 small molecules, the gradients at In, Ga and Zn were on average 10 to 12% too small with the usual potentials, and 2 to 4% with semicore ones, which free the next s and p shells. With either they were about 4% too small at O, and 3% too large at H. In four cells of amorphous InGaZnO₄, semicore potentials raised In's by 10%, Ga's by 9% and Zn's by 4%. No value here is corrected for that. In five defects' cells with the usual potentials, a cutoff of 600 eV or four k-points moved an element's in r²SCAN by under 1% on average. No larger cell was tried, and no second code has repeated a film.", "lab_check": "Against seven measured couplings of Zn, Ga and O in crystalline oxides and hydroxides, r²SCAN's median miss was 20%, which misses our bar of 15%, LAK's 20% and HSE06's 18%. r²SCAN's were 20 to 26% too small at three Ga, 43% at the one Zn, and up to 17% too large at three O. With semicore potentials, which we tried afterwards, its median miss was 18%. We found none at In or H, or in a film.", "series": "Quadrupole couplings: added H atoms in amorphous In–Zn oxide (In:Zn = 5:1)", "cell": {"name": "cell 5, site 153", "atoms_with_no_defect": "In60 Zn12 O102", "side_Å": 13.24, "film's_density_g/cm³": 6.63}, "charge": "−1", "hydrogen_is": "H on metal", "atoms_within_4_Å_of_the_defect_or_described_below,_by_their_numbers_in_this_cell,_xyz_in_Å": "H 174: 0.00 0.00 0.00; In 1: 1.01 -1.26 -0.95; In 53: -0.76 -1.05 1.52; Zn 61: 1.93 0.79 1.66; O 117: 2.65 -0.43 0.23; O 109: 0.08 -2.68 0.41; O 142: -1.18 0.84 2.33; O 126: -2.62 -0.88 0.37; O 164: 1.63 1.65 -1.79; O 173: 0.66 -0.70 -2.91; O 93: 1.20 2.66 1.18; O 146: 1.10 -0.64 2.92; In 18: -3.04 1.01 -0.26; O 72: -1.94 2.65 -0.05; O 153: -1.78 -2.04 -1.91; In 30: -0.82 2.86 1.73; O 128: -1.88 1.23 -2.64; Zn 66: -0.30 2.34 -2.69; In 29: -1.38 -0.68 -3.51; In 7: 1.57 3.48 -0.77; O 157: 1.27 -3.19 -1.99", "about_this_form": ["This form came from a search for H on metal, which usually isn't the lowest at this charge: in r²SCAN a hydroxyl beside a metal–metal bond is often lower."], "nuclei": [{"nucleus": "²H of atom 174", "is": "an H on metal", "neighbours_(and_how_many_O_each_metal_has)": "In at 1.87 Å (4 O), In at 1.99 Å (5 O); nearest O at 2.69 and 2.72 Å", "C_Q_MHz": {"r²SCAN": 0.034, "LAK": 0.035, "HSE06": 0.034}, "η": {"r²SCAN": 0.77, "LAK": 0.76, "HSE06": 0.77}}, {"nucleus": "¹⁷O of atom 142", "is": "the most changed O within 4 Å", "neighbours_(and_how_many_O_each_metal_has)": "In at 2.08 Å (6 O), In at 2.10 Å (5 O), In at 2.14 Å (6 O)", "from_the_defect_Å": 2.75, "in_the_perfect_film": "Zn at 2.04 Å (4 O), In at 2.11 Å (5 O), In at 2.16 Å (6 O), In at 2.20 Å (6 O)", "moved_from_there_Å": 1.06, "in_the_perfect_film_in_r²SCAN": {"C_Q_MHz": 1.74, "η": 0.1}, "C_Q_MHz": {"r²SCAN": 3.93, "LAK": 3.54, "HSE06": 4.19}, "η": {"r²SCAN": 0.22, "LAK": 0.21, "HSE06": 0.23}}, {"nucleus": "¹¹⁵In of atom 1", "is": "the nearest metal to an H on metal", "neighbours": "O at 2.07, 2.17, 2.19 and 2.20 Å; H at 1.87 Å; nearest metal In at 3.04 Å", "from_the_defect_Å": 1.87, "in_the_perfect_film": "O at 2.06, 2.09, 2.12 and 2.14 Å; nearest metal In at 3.24 Å", "moved_from_there_Å": 0.36, "in_the_perfect_film_in_r²SCAN": {"C_Q_MHz": 353, "η": 0.44}, "C_Q_MHz": {"r²SCAN": 251, "LAK": 248, "HSE06": 262}, "η": {"r²SCAN": 0.67, "LAK": 0.68, "HSE06": 0.69}}], "other_atoms_within_4_Å": {"columns": "the atom (and its neighbours), its distance from the defect in Å, C_Q in MHz in the perfect film in r²SCAN, the same here in r²SCAN, LAK and HSE06, and η here in r²SCAN", "rows": ["In 53 (5 O and 1 H, was 5 O) 1.99 174 180 181 190 0.83", "Zn 61 (4 O) 2.66 23.6 -13.3 -13.6 -13.7 0.19", "O 117 (In3Zn) 2.69 -2.36 -1.90 -1.86 -1.91 0.90", "O 109 (In3Zn) 2.72 3.15 1.76 1.67 1.89 0.42", "O 126 (In4, was In3) 2.79 5.22 -3.23 -3.06 -3.38 0.76", "O 164 (In3Zn) 2.93 3.27 3.70 3.41 3.92 0.35", "O 173 (In4) 3.07 -3.24 -1.97 -1.91 -2.04 0.98", "O 93 (In3Zn) 3.15 1.61 -1.75 -1.72 1.81 0.94", "O 146 (In3Zn, was In3) 3.18 3.65 -2.51 -2.37 -2.69 0.12", "In 18 (5 O) 3.22 255 -301 -298 -318 0.33", "O 72 (In3) 3.28 5.33 5.49 5.06 5.80 0.10", "O 153 (In3) 3.32 5.30 5.84 5.51 6.11 0.39", "In 30 (6 O) 3.44 -212 165 163 173 0.86", "O 128 (In3Zn) 3.46 2.10 3.01 2.86 3.14 0.67", "Zn 66 (4 O) 3.58 27.6 29.7 30.3 30.2 0.42", "In 29 (6 O) 3.83 52 -75 -74 -80 0.98", "In 7 (6 O) 3.89 159 201 201 213 0.36", "O 157 (In4) 3.97 -2.69 -1.90 -1.87 -1.93 0.96"]}, "run_times": ["r²SCAN ground state, with core levels and field gradients, in VASP, 2 runs (174 to 175 atoms): 410 to 475 s each on 16 vCPUs (AMD EPYC, Intel Xeon).", "LAK ground state, with core levels and field gradients, in VASP (175 atoms): 808 s on 16 vCPUs (AMD EPYC).", "HSE06 ground state, with core levels and field gradients, in VASP (175 atoms): 3,023 s on 16 vCPUs (AMD EPYC)."]}